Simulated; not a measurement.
{"formula": "PrH2", "space_group": "Fm-3m", "property": "relaxed structure and ground state", "method": {"name": "PBEsol", "program": "our DFT code", "in_general": "The crystal is relaxed with density functional theory in our DFT code, a plane-wave PAW code, using PBEsol, a GGA functional, with spin. DFT starts from a learned potential's guess (PET-MAD or PET-OMat) where that lies near the starting structure, and from the starting structure too where the guess goes far. A few collinear magnetic orders are tried wherever a moment survives, and the relaxation keeps the starting symmetry unless such an order lowers it. All this is at 0 K, for perfectly ordered crystals, without zero-point energy, spin–orbit coupling, a Hubbard U or long-range dispersion forces.", "caveats": ["Holding 4f in the core can leave false steps in formation energy against La and Lu, which keep it in the valence. We haven't measured them in PBEsol. A frozen 4f shell overstates the lanthanides' contraction. In our r²SCAN tests against measured cells, insulators' volumes were typically 2% too large with Pr or Nd and 1 to 2% too small with Dy to Tm, against 0.5% too large with Y, La or Lu.", "Our PAW files hold the 4f electrons of Pr in the core, as those of a trivalent ion, so its 4f moments and levels are left out unless a method treats that shell by name."]}, "notes": ["Pr is calculated as trivalent, with its 4f electrons held in the core, so their moment and levels are left out. Its PAW file is pslibrary's, regenerated by Quantum ESPRESSO 7.5's atomic code with an added f projector that was set by agreement with VASP.", "Holding 4f in the core can leave false steps in formation energy against La and Lu, which keep it in the valence. We haven't measured them in PBEsol. A frozen 4f shell overstates the lanthanides' contraction. In our r²SCAN tests against measured cells, insulators' volumes were typically 2% too large with Pr or Nd and 1 to 2% too small with Dy to Tm, against 0.5% too large with Y, La or Lu."], "values": {"volume_Å3_per_atom": 13.87, "density_g_per_cm3": 5.7, "formation_energy_eV_per_atom": -0.665, "band_gap_eV": 0.0, "magnetic_order_without_4f_moments": "none"}, "structure": {"cell": {"a": 5.5}, "sites": [["Pr", "4a", 0, 0, 0], ["H", "8c", 0.25, 0.25, 0.25]], "relaxed_in": "PBEsol", "starting_structure": "a measured one, of the deuterated compound, from the Crystallography Open Database", "before_relaxation": {"space_group": "Fm-3m", "cell": {"a": 5.491}, "sites": [["Pr", "4a", 0, 0, 0], ["H", "8c", 0.25, 0.25, 0.25]]}}, "measured": ["Measured at an unlisted temperature: a = 5.491 Å (Arons and Cable, Solid State Communications 55, 835, 1985; COD 1537670). That crystal had deuterium in place of hydrogen. The relaxed volume is 0.5% larger."], "notes_on_the_results": {"notes": ["Relaxed PrH₂: space group Fm-3m, 3 atoms in the primitive cell, 13.87 Å³ per atom, 5.70 g/cm³", "Neighbours: Pr has 8 H at 2.38 Å and 12 Pr at 3.89 Å [PrH₈ cube]. H has 4 Pr at 2.38 Å.", "Formation energy: −0.665 eV per atom, from double hcp Pr (space group P6_3/mmc) and H₂ molecules.", "Magnetism: no moments. No lower state came from starting with parallel spins. Pr's 4f moment is left out, since its 4f electrons are held in the core.", "Band gap (PBEsol): none, so it is a metal. The density of states at the Fermi level, averaged over about 0.1 eV, is 0.27 per eV per atom."]}, "run_times": {"this_calculation": ["Our DFT code, PBEsol single point, 4 runs (3 atoms): from 1 s (9×9×9 k-mesh, light settings) to 3 s (6×6×6 k-mesh, spin-polarised) on 4 vCPUs, summing to 8 s.", "Our DFT code, PBEsol relaxation, 2 runs (3 atoms, 4 steps): 3 s (1,024 k-points) and 11 s (17×17×17 k-mesh) on 4 vCPUs (Intel Xeon).", "Our DFT code, PBEsol single point with band energies (3 atoms, 1,024 k-points, bands at 177 k-points): 2 s on 4 vCPUs (Intel Xeon).", "Together these used 96 vCPU-seconds."]}}